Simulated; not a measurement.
{"formula": "MnSiN2", "space_group": "Pna2_1", "property": "piezoelectric response", "method": {"name": "r²SCAN, from the Berry phases and stresses of strained cells, the Born charges and the vibrations at Γ, at 0 K, with those charges from Berry phases, and with the electronic permittivity in HSE06, in its magnetic order", "program": "dft", "known_error": "In our tests of r²SCAN on three crystals like wurtzite, d₃₃ was 2 to 20% from the measured one, and a soft crystal's coefficients, or those whose electrons' and atoms' parts largely cancel, can be much further off; none of those tests was on a magnet."}, "notes": ["Perturbation theory here doesn't take r²SCAN with spin, so the electronic permittivity, on which k² and g rest in part, is HSE06's. In our tests HSE06's electronic permittivity was 5% below the measured one in MnO, and 7 to 25% below PBEsol+U's in four oxides.", "The coefficients are the independent ones of one domain, in Voigt's notation, with x along a and y in the plane of a and b. e is for a held strain, and d for a free crystal.", "The remaining notes are on the crystal's structure and ground state.", "A real form can lie above another if it is made at high pressure or temperature. DFT can also misrank two forms, as r²SCAN puts rutile above anatase, and hcp Co above bcc.", "r²SCAN can choose the wrong magnetic order, or give one to a crystal that really has none."], "caution": "The crystal's structure or ground state is in some doubt; see the notes after the results.", "structure": {"cell": {"a": 5.234, "b": 6.446, "c": 5.074}, "sites": [["Mn", "4a", 0.077, 0.1252, 0], ["Si", "4a", 0.0692, 0.6249, 0.0028], ["N", "4a", 0.0511, 0.5926, 0.3441], ["N", "4a", 0.1112, 0.1579, 0.413]], "relaxed_in": "r²SCAN", "starting_structure": "a measured one from the Crystallography Open Database"}, "values": {"largest_longitudinal_e_C_per_m2": 0.69, "largest_longitudinal_d_pC_per_N": 3.2, "largest_shear_d_pC_per_N": 4.9, "size_of_hydrostatic_d_pC_per_N": 0.7, "largest_longitudinal_g_mV_m_per_N": 32.9, "largest_thickness_coupling_k2_percent": 1.4, "largest_shear_thickness_coupling_k2_percent": 2.8, "largest_clamped_film_e31f_C_per_m2": 0.8, "largest_harvesting_figure_GPa": 6.7, "e_C_per_m2": {"e15": -0.31, "e24": -0.23, "e31": -0.42, "e32": -0.54, "e33": 0.69}, "d_pC_per_N": {"d15": -3.9, "d24": -2.3, "d31": -1.4, "d32": -2.5, "d33": 3.2}, "elastic_constants_GPa": {"C11": 315, "C12": 131, "C13": 107, "C22": 319, "C23": 134, "C33": 365, "C44": 97.0, "C55": 79.1, "C66": 104}}, "ground_state": {"method": "r²SCAN", "program": "dft", "energy_above_hull_meV_per_atom": 7, "magnetic_order": "antiferromagnetic"}, "notes_on_the_results": {"notes": ["The longitudinal e is largest in size along c, at +0.69 C/m². Of that, −0.82 comes from the electrons with the atoms held, and +1.51 from the atoms' shifts.", "A plate's most nearly longitudinal thickness vibration has a coupling k² of up to 1.4%, with the plate's normal along c. Along it, the static permittivity with the cell held is 10.6, and the stiffness against stretching is 365 GPa. A shear thickness vibration's k² is up to 2.8%, with the normal along (x, y, z) = (0.00, 0.56, 0.83). Its motion is along (x, y, z) = (0.00, 0.86, −0.51), with an e of 0.51 C/m² in size and a stiffness at zero field of 102 GPa. The static permittivity along that normal is 10.2.", "In a film that its substrate holds in the plane, the transverse coefficient e₃₁,f, which is the charge on its faces for a stretch in the plane, is up to 0.80 C/m² in size, with the film's normal along c. With that normal, e₃₁,f is −0.80 C/m² for a stretch along (x, y, z) = (0.00, 1.00, 0.00), against −0.63 for one across that. Of the −0.80, +0.77 comes from the electrons with the atoms held, and −1.57 from the atoms' shifts. The harvesting figure e₃₁,f²/ε is up to 6.7 GPa, with the normal along c, where the film's relative permittivity is 10.8.", "In size, the largest longitudinal d is 3.2 pC/N, along c. The largest voltage coefficient g of a plate with electrodes on its faces, which is d over the free crystal's permittivity, both along its normal, is 32.9 mV m/N, along c. The largest shear coefficient of any cut is 4.9 pC/N in size, with the field along (x, y, z) = (0.00, 0.53, 0.85), and the shear in a plane that contains the field. The hydrostatic coefficient, which is the polarisation that an equal pressure on all sides gives, is 0.7 pC/N in size. For a field along the polar axis, in whichever sense gives the larger result, the least of the three principal strain coefficients is −2.5 pC/N.", "For comparison, the crystal was relaxed again and calculated wholly in PBEsol, with a U of 3.9 eV on Mn. Its volume there is 2.0% larger. That gives a largest longitudinal e of 0.86 C/m² and d of 4.0 pC/N. That relaxation, and any run in PBEsol with phonons or Berry phases, count in this record's times, but not in its values.", "The remaining notes are on the crystal's structure and ground state.", "The crystal lies 7 meV per atom above another structure of this formula, one from our own calculations in space group I-42d.", "Without a U, the gap in r²SCAN of a compound with moments on an open d shell can be several times too narrow."]}, "run_times": {"this_property": ["r²SCAN finite-difference Γ-point phonons with their ground state (16 atoms, 96 k-points, spin-polarised): 10 min on 16 vCPUs (AMD EPYC).", "r²SCAN single point with Berry-phase polarisation, 29 runs (16 atoms, spin-polarised): from 35 s (100 k-points) to 1.7 min (180 k-points) on 16 vCPUs (AMD EPYC), summing to 31 min.", "r²SCAN single point with Berry-phase polarisation, 3 runs (16 atoms, 100 k-points, spin-polarised): 77 to 91 s each on 4 vCPUs (AMD EPYC), summing to 4.2 min.", "HSE06 single point (16 atoms, 36 k-points, spin-polarised): 36 s on 16 vCPUs (AMD EPYC).", "HSE06 DFPT permittivity and Born charges with their ground state (16 atoms, 36 k-points, spin-polarised): 10 min on 32 vCPUs (AMD EPYC).", "PBEsol+U single point (16 atoms, 72 k-points, spin-polarised): 17 s on 4 vCPUs (AMD EPYC).", "PBEsol+U single point (16 atoms, 200 k-points, spin-polarised): 16 s on 16 vCPUs (AMD EPYC).", "PBEsol+U relaxation (16 atoms, 72 k-points, spin-polarised, 6 steps): 13 s on 16 vCPUs (AMD EPYC).", "PBEsol+U single point with band energies, 2 runs (16 atoms, 200 k-points, spin-polarised): 17 s (bands at 20 k-points) and 28 s (bands at 130 k-points) on 16 vCPUs (AMD EPYC).", "PBEsol+U DFPT Γ-point phonons, permittivity and Born charges with their ground state (16 atoms, 72 k-points, 288-point k-mesh for the field's response in a reduced basis, 640-point k-mesh for the sum of the electric susceptibility, spin-polarised): 8.4 min on 16 vCPUs (AMD EPYC).", "PBEsol+U single point with Berry-phase polarisation, 3 runs (16 atoms, 100 k-points, spin-polarised): 57 to 65 s each on 4 vCPUs (AMD EPYC), summing to 3.1 min.", "PBEsol+U single point with Berry-phase polarisation, 4 runs (16 atoms, 100 k-points, spin-polarised): 26 to 47 s each on 16 vCPUs (AMD EPYC), summing to 2.4 min.", "Together these used 20 vCPU-hours."]}}